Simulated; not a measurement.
{"material": "amorphous SiO₂/largely crystalline HfO₂ with an oxide layer of 50% Ta and 50% W, at 3.6×10¹⁴ cations/cm²", "family": "thinner and thicker dipole layers between amorphous silica and largely crystalline hafnia", "design": {"dopant": "W", "codopant": "Ta", "share": 50, "cations": 4}, "added_cations_1e14_per_cm2": {"Ta": 1.81, "W": 1.81}, "method": "Learned potentials made this structure. NEP89 quenched the two films, and PET-MAD relaxed them, and then, with every mass set to 25 u, melted the middle of the stack at 5000 K, held it at 3200 K for 4.5 ps, cooled it to 1400 K in 9 ps and then to 100 K, and relaxed it. r²SCAN at 500 eV (PAW, Γ point, dipole correction) then relaxed it for up to 12 steps, towards 0.12 eV/Å. Atoms tagged 0 stayed where the potentials put them, and those tagged 2 moved as one body. The undoped stacks' and crystalline oxides' values were calculated beforehand in the DFT code, with the same PAW files. A threshold shift is the vacuum step of a blank, which is the same stack with a layer of HfO₂, less this stack's. The blank's layer has as many cations as this one. What HSE06 adds to the blank is taken from a blank with eight. No cell was tested for whether bonds still join the silica to the hafnia.", "check_against_measurements": "At this dose the method failed its check. With La, Al and Y, mean shifts from the blank were 0.165 V off, where predicting no shift gives 0.166, though the three came out in the measured order. From the stack with no layer, which wasn't the check's zero, they were 0.05 V off. The measured values were interpolated or scaled from other doses, and the other elements and quantities are unchecked at this one. Measured with Ta alone, in other stacks: about +0.1 V from a cap of unknown dose (Sato et al., VLSI Symposium 2008). No measured shift was compared for W.", "limits": "There is no silicon channel, gate metal or fixed charge, and the layer was put at the interface by hand. The potentials have no explicit long-range electrostatics. PET-MAD's energies favour large dipoles more than r²SCAN's do, so it probably exaggerates differences between layers. The slab's free faces can set its gap. The melt's height is fixed by an assumed volume for each oxide, which the added thickness mostly repeats.", "note": "This is one small glass. Its step scatters from glass to glass by 0.6 to 1.2 V, depending on the layer, so only the mean of many is a prediction. A state's shares are as the DFT code divides it among the atoms, and another division would give other shares.", "zero_of_the_shifts": "The blank only adds HfO₂ to HfO₂, which should shift nothing, yet its vacuum step lies 0.21 ± 0.05 V from that of the stack with no layer, for an unknown cause. So the zero of these shifts is unsure by about that much, and those from the blank were mostly more negative than the measured ones. This layer's mean shift is negative from the blank and positive from the stack with no layer, so the calculation doesn't show which way it moves a threshold.", "threshold_shift_of_all_cells_V": {"mean": -0.165, "standard_error": 0.078, "cells": 126, "mean_from_the_stack_with_no_layer": 0.047}, "r2SCAN": {"vacuum_step_hafnia_less_silica_eV": -0.283, "slab_gap_eV": 3.284, "highest_filled_state_shares": {"O": 0.95, "Si": 0.0, "Hf": 0.05, "Ta": 0.0, "W": 0.0}, "lowest_empty_state_shares": {"O": 0.43, "Si": 0.02, "Hf": 0.01, "Ta": 0.01, "W": 0.54}, "threshold_shift_V": -1.45, "largest_force_left_eV_per_angstrom": 0.069, "dopants": {"Ta": {"effective_coordination_number": 5.44, "oxygen_bond_angstrom": 1.962, "share_of_its_oxygens_on_Si": 0.5, "share_of_its_oxygens_on_Hf": 0.5}, "W": {"effective_coordination_number": 4.28, "oxygen_bond_angstrom": 1.817, "share_of_its_oxygens_on_Si": 0.2, "share_of_its_oxygens_on_Hf": 0.6}}, "Si_O_Si_bridges": 43, "oxygens_on_one_Si": 9, "O_O_bonds": 0}, "structure_from_the_learned_potentials": {"cell_angstrom": [10.5, 10.5, 28.0], "elements": "O O O O Si O O Si Si Si O O Si O O O O Si Si O O O O O Si Si O Si O O O O O Si Si Si O Si Si Si Si O O O O O O Si O O O O O O O O O O Si Si Si O O Si O O Si O O O Si O O O O O Hf O O Hf O O O O Hf O O O O O O O Hf O Hf O Hf O O Hf O O Hf Hf Hf Hf O Hf Hf O O Hf O O Hf O O O O O O Hf Hf O Hf O O O O O Hf Hf Hf O O Hf O Hf O O Hf O O O O O O O O O Ta W O O W O O O Ta", "tags": "101101000001100010010001011001010111111110001101100101011110111010010001211112222122122111112211122211121112211212122121211121121212222212211222111111111111111", "positions_angstrom": [[2.493, 8.651, 9.435], [8.428, 9.501, 7.298], [1.334, 2.385, 9.427], [1.979, 6.493, 10.646], [6.46, 1.243, 5.822], [8.622, 6.238, 10.351], [7.334, 5.438, 5.539], [0.918, 10.482, 6.336], [5.293, 10.36, 8.066], [8.407, 6.592, 5.997], [3.147, 2.494, 5.905], [8.443, 4.903, 12.739], [9.051, 9.214, 13.229], [2.041, 4.934, 5.875], [6.105, 4.55, 7.788], [6.341, 0.931, 7.414], [5.28, 0.107, 9.656], [0.314, 2.493, 8.148], [7.405, 8.448, 7.994], [0.34, 10.008, 10.205], [0.814, 1.424, 7.058], [8.409, 8.034, 5.166], [5.873, 8.886, 7.605], [4.605, 5.33, 9.851], [0.693, 5.272, 6.743], [8.935, 7.79, 10.401], [6.834, 2.686, 13.79], [3.574, 0.929, 5.95], [9.287, 2.164, 8.542], [5.23, 2.765, 9.658], [3.861, 0.274, 7.426], [5.5, 1.366, 11.936], [2.281, 0.068, 5.438], [0.952, 9.012, 9.08], [2.747, 7.908, 10.875], [7.857, 5.166, 11.229], [6.641, 5.174, 15.083], [0.849, 5.983, 9.576], [8.684, 2.434, 10.057], [5.514, 1.684, 13.519], [0.989, 10.15, 11.743], [7.872, 6.982, 7.489], [10.147, 10.115, 5.387], [5.003, 0.852, 5.152], [9.075, 8.207, 11.928], [10.433, 7.677, 9.543], [0.218, 3.897, 7.407], [5.888, 1.44, 10.381], [1.659, 1.098, 11.7], [9.927, 5.966, 5.972], [1.153, 6.205, 7.97], [6.443, 5.881, 11.573], [7.592, 0.254, 5.161], [2.053, 8.915, 11.945], [3.555, 4.084, 7.915], [7.846, 3.813, 10.377], [3.415, 4.53, 15.296], [9.88, 2.313, 11.168], [1.015, 2.472, 11.03], [6.264, 4.364, 6.157], [4.882, 6.011, 11.265], [10.398, 10.082, 12.929], [0.188, 4.679, 10.055], [4.898, 4.13, 8.829], [7.5, 1.349, 10.247], [6.743, 2.852, 5.707], [3.355, 4.049, 6.29], [1.839, 3.49, 12.033], [0.94, 9.397, 7.54], [4.732, 4.597, 5.601], [8.635, 9.6, 5.689], [7.789, 8.569, 9.578], [4.45, 9.596, 21.033], [3.385, 7.488, 15.055], [0.24, 9.776, 17.01], [5.63, 0.501, 14.571], [9.689, 4.29, 17.535], [7.219, 0.85, 22.793], [1.921, 9.594, 20.827], [0.679, 2.596, 22.415], [7.219, 7.852, 22.804], [8.76, 6.187, 17.26], [7.218, 4.345, 22.799], [4.776, 4.35, 22.841], [4.364, 0.901, 17.623], [4.775, 7.844, 22.844], [4.454, 2.598, 21.028], [8.244, 7.937, 19.286], [8.362, 0.648, 19.051], [8.318, 4.437, 19.21], [0.269, 2.549, 17.148], [3.096, 0.816, 19.199], [5.924, 2.597, 22.422], [9.697, 9.596, 21.036], [4.163, 4.168, 17.255], [0.6, 7.659, 18.303], [6.829, 2.782, 18.687], [4.777, 0.849, 22.844], [7.17, 6.105, 20.844], [5.922, 9.596, 22.425], [1.157, 5.348, 16.84], [5.858, 7.679, 18.233], [9.548, 0.934, 17.391], [0.674, 6.097, 22.418], [1.617, 2.526, 18.727], [1.7, 9.515, 18.605], [3.003, 2.473, 17.225], [3.336, 7.846, 21.312], [5.918, 6.097, 22.425], [2.946, 7.86, 19.249], [8.355, 0.719, 15.746], [8.583, 7.848, 21.326], [5.759, 10.008, 16.976], [7.168, 9.598, 20.84], [7.261, 6.239, 18.709], [4.453, 6.098, 21.025], [10.031, 4.35, 22.846], [4.133, 2.546, 13.712], [1.972, 7.85, 22.791], [5.817, 0.933, 19.035], [9.699, 6.1, 21.032], [1.906, 6.122, 18.718], [6.984, 9.583, 18.704], [0.603, 0.784, 18.954], [3.339, 4.348, 21.31], [6.072, 8.209, 15.294], [4.184, 5.166, 12.469], [1.926, 2.599, 20.827], [3.44, 6.276, 17.166], [1.972, 4.344, 22.784], [4.637, 8.164, 16.649], [3.341, 0.847, 21.31], [8.587, 4.349, 21.324], [10.032, 0.848, 22.844], [9.701, 2.6, 21.032], [0.677, 9.594, 22.417], [3.22, 9.632, 17.178], [8.589, 0.848, 21.322], [1.972, 0.844, 22.781], [3.156, 4.33, 19.059], [9.761, 8.009, 16.712], [1.923, 6.103, 20.831], [10.03, 7.845, 22.848], [7.174, 2.602, 20.838], [0.557, 4.357, 19.029], [7.655, 10.017, 13.298], [0.744, 7.413, 15.404], [5.875, 4.681, 18.368], [4.274, 7.518, 11.252], [1.672, 5.428, 13.867], [7.154, 9.835, 15.22], [2.125, 6.264, 15.448], [5.481, 2.589, 17.094], [8.306, 2.74, 17.433], [7.783, 4.174, 14.307], [8.095, 9.143, 17.042], [8.947, 8.562, 14.728], [9.186, 4.095, 15.357], [3.04, 4.074, 13.392]]}, "structure_after_r2SCAN": {"cell_angstrom": [10.5, 10.5, 28.0], "elements": "O O O O Si O O Si Si Si O O Si O O O O Si Si O O O O O Si Si O Si O O O O O Si Si Si O Si Si Si Si O O O O O O Si O O O O O O O O O O Si Si Si O O Si O O Si O O O Si O O O O O Hf O O Hf O O O O Hf O O O O O O O Hf O Hf O Hf O O Hf O O Hf Hf Hf Hf O Hf Hf O O Hf O O Hf O O O O O O Hf Hf O Hf O O O O O Hf Hf Hf O O Hf O Hf O O Hf O O O O O O O O O Ta W O O W O O O Ta", "tags": "101101000001100010010001011001010111111110001101100101011110111010010001211112222122122111112211122211121112211212122121211121121212222212211222111111111111111", "positions_angstrom": [[2.488, 8.689, 9.426], [8.428, 9.501, 7.298], [1.31, 2.402, 9.437], [1.984, 6.524, 10.615], [6.46, 1.243, 5.822], [8.536, 6.266, 10.174], [7.334, 5.438, 5.539], [0.918, 10.482, 6.336], [5.293, 10.36, 8.066], [8.407, 6.592, 5.997], [3.147, 2.494, 5.905], [8.515, 4.947, 12.569], [8.922, 9.239, 13.126], [2.041, 4.934, 5.875], [6.105, 4.55, 7.788], [6.341, 0.931, 7.414], [5.259, 0.097, 9.65], [0.314, 2.493, 8.148], [7.405, 8.448, 7.994], [0.317, 10.036, 10.188], [0.814, 1.424, 7.058], [8.409, 8.034, 5.166], [5.873, 8.886, 7.605], [4.618, 5.362, 9.81], [0.693, 5.272, 6.743], [8.907, 7.792, 10.353], [6.743, 2.83, 13.656], [3.574, 0.929, 5.95], [9.287, 2.164, 8.542], [5.206, 2.756, 9.614], [3.861, 0.274, 7.426], [5.409, 1.436, 11.879], [2.281, 0.068, 5.438], [0.946, 9.038, 9.084], [2.741, 7.942, 10.862], [7.843, 5.188, 11.1], [6.655, 5.393, 14.818], [0.832, 6.017, 9.574], [8.644, 2.433, 10.032], [5.416, 1.841, 13.433], [0.936, 10.157, 11.741], [7.872, 6.982, 7.489], [10.147, 10.115, 5.387], [5.003, 0.852, 5.152], [9.019, 8.156, 11.89], [10.428, 7.698, 9.533], [0.218, 3.897, 7.407], [5.855, 1.443, 10.354], [1.601, 1.108, 11.725], [9.927, 5.966, 5.972], [1.153, 6.205, 7.97], [6.436, 5.885, 11.528], [7.592, 0.254, 5.161], [2.01, 8.927, 11.93], [3.555, 4.084, 7.915], [7.801, 3.82, 10.277], [3.263, 4.705, 15.167], [9.825, 2.322, 11.153], [0.959, 2.466, 11.035], [6.264, 4.364, 6.157], [4.878, 6.062, 11.222], [10.293, 10.083, 12.869], [0.12, 4.746, 10.057], [4.898, 4.13, 8.829], [7.465, 1.348, 10.227], [6.743, 2.852, 5.707], [3.355, 4.049, 6.29], [1.745, 3.531, 11.985], [0.94, 9.397, 7.54], [4.732, 4.597, 5.601], [8.635, 9.6, 5.689], [7.781, 8.627, 9.563], [4.214, 9.789, 20.834], [3.22, 7.657, 14.859], [0.023, 9.948, 16.848], [5.504, 0.638, 14.458], [9.497, 4.475, 17.359], [6.983, 1.042, 22.594], [1.685, 9.787, 20.628], [0.443, 2.789, 22.216], [6.982, 8.045, 22.605], [8.562, 6.349, 17.075], [6.982, 4.538, 22.6], [4.539, 4.543, 22.642], [4.155, 1.082, 17.435], [4.539, 8.037, 22.645], [4.218, 2.791, 20.829], [8.037, 8.121, 19.08], [8.108, 0.877, 18.829], [8.102, 4.6, 19.009], [0.075, 2.734, 16.968], [2.855, 0.995, 18.994], [5.688, 2.79, 22.223], [9.461, 9.788, 20.837], [3.971, 4.351, 17.114], [0.384, 7.84, 18.154], [6.646, 2.931, 18.479], [4.541, 1.042, 22.645], [6.934, 6.298, 20.645], [5.686, 9.789, 22.226], [0.972, 5.522, 16.653], [5.651, 7.849, 18.052], [9.352, 1.13, 17.202], [0.437, 6.29, 22.219], [1.408, 2.711, 18.54], [1.488, 9.712, 18.416], [2.803, 2.664, 17.047], [3.1, 8.039, 21.114], [5.682, 6.29, 22.226], [2.743, 8.058, 19.042], [8.211, 0.84, 15.528], [8.347, 8.041, 21.127], [5.553, 10.171, 16.809], [6.932, 9.791, 20.641], [7.054, 6.414, 18.524], [4.216, 6.291, 20.826], [9.795, 4.543, 22.647], [4.045, 2.696, 13.627], [1.736, 8.042, 22.592], [5.575, 1.109, 18.859], [9.463, 6.293, 20.833], [1.694, 6.32, 18.537], [6.757, 9.758, 18.52], [0.365, 0.98, 18.768], [3.102, 4.54, 21.111], [5.887, 8.345, 15.149], [4.116, 5.253, 12.395], [1.689, 2.792, 20.628], [3.229, 6.472, 16.981], [1.736, 4.536, 22.585], [4.427, 8.347, 16.481], [3.104, 1.04, 21.111], [8.35, 4.542, 21.126], [9.796, 1.041, 22.645], [9.465, 2.793, 20.833], [0.441, 9.787, 22.218], [3.005, 9.824, 16.978], [8.353, 1.041, 21.123], [1.736, 1.037, 22.582], [2.942, 4.526, 18.882], [9.551, 8.174, 16.584], [1.686, 6.296, 20.632], [9.794, 8.038, 22.649], [6.938, 2.795, 20.639], [0.346, 4.546, 18.849], [7.536, 10.056, 13.123], [0.587, 7.625, 15.265], [5.685, 4.859, 18.162], [4.284, 7.576, 11.192], [1.552, 5.602, 13.686], [6.992, 9.948, 15.056], [1.939, 6.46, 15.272], [5.28, 2.762, 16.911], [8.096, 2.931, 17.182], [7.756, 4.298, 14.127], [7.879, 9.303, 16.871], [8.766, 8.612, 14.618], [9.15, 4.222, 15.178], [2.927, 4.205, 13.313]]}, "run_times": ["melt and quench of 2 cells with the learned potential PET-MAD, 64 runs (159 atoms): 2,509 to 5,052 s each on 4 vCPUs (AMD EPYC, Intel Xeon).", "r²SCAN relaxation, 128 runs (159 atoms): 104 to 680 s each on 16 vCPUs (AMD EPYC, Intel Xeon).", "HSE06 single point, 4 runs (159 atoms): 399 to 726 s each on 16 vCPUs (AMD EPYC)."]}